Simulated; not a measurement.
{"formula": "Ca5RhAg4", "space_group": "P4/mmm", "property": "relaxed structure and formation energy", "method": {"name": "r²SCAN", "program": "dft", "known_error": "On alloys and other crystals with few anions or none in our tests, it missed measured formation enthalpies by 0.05 eV per atom and volumes by 1.5% on average. Its competing phases and elements may have used any of our builds. Put on one zero, their energies agreed within 0.13 meV per atom in nine of ten, but about one magnetic run in fifty ended in another state."}, "notes": ["A learned potential took the relaxation's first steps, and DFT finished it. No distortion of lower symmetry was looked for, except any that an order of spins or orbitals brings, so the crystal may be unstable against one.", "The hull is built from a list of measured and predicted phases of these elements, in the same method. Most of those were relaxed by a learned potential and then loosely by DFT, which in a few left the potential's cell as it was.", "In our tests the cohesive energies of 22 transition metals missed by 0.4 eV per atom on average, and a compound carries its elements' errors in proportion.", "The states at the Fermi level are averaged over about 0.1 eV.", "A label such as Ca1 counts that element's sites, in the structure's order.", "The formation energy is relative to fcc Ca, fcc Rh and fcc Ag.", "Our list of phases has no other structure of this formula, so none was compared."], "values": {"formation_energy_eV_per_atom": -0.29, "energy_above_hull_meV_per_atom": 37, "cohesive_energy_eV_per_atom": 3.02, "band_gap_eV": 0.0, "states_at_fermi_level_per_eV_per_atom": 0.62, "unenhanced_sommerfeld_coefficient_mJ_per_K2_per_mol_of_atoms": 1.45, "density_g_per_cm3": 5.13, "volume_Å3_per_atom": 23.8, "magnetic_order": "none", "dimensions_of_bonding": 3, "is_polar": false, "nearest_neighbours_Å": {"Ca–Rh": 3.0, "Ca–Ag": 3.16}, "neighbours": {"Ca1": "8 Ag at 3.17 Å and 4 Ca at 3.58 Å", "Ca2": "8 Ag (4 at 3.16 and 4 at 3.19 Å) and 4 Ca at 3.58 Å", "Ca3": "4 Rh at 3.00 Å, 4 Ag at 3.19 Å and 5 Ca (1 at 3.22 and 4 at 3.58 Å)", "Rh": "8 Ca at 3.00 Å and 2 Ag at 3.55 Å", "Ag1": "8 Ca (4 at 3.16 and 4 at 3.17 Å) and 4 Ag at 3.58 Å", "Ag2": "8 Ca at 3.19 Å, 1 Rh at 3.55 Å and 4 Ag at 3.58 Å"}, "shortest_distances_of_other_pairs_Å": {"Rh–Rh": 3.58}, "lowest_mixture_of_other_formulas": [{"formula": "CaAg", "space_group": "Pnma", "share_of_atoms": 0.767, "formation_energy_eV_per_atom": -0.308, "structure_is_by_analogy": true}, {"formula": "Ca5Rh2Ag", "space_group": "I4/mcm", "share_of_atoms": 0.133, "formation_energy_eV_per_atom": -0.346, "structure_is_by_analogy": true}, {"formula": "CaRh2", "space_group": "P6_3/mmc", "share_of_atoms": 0.1, "formation_energy_eV_per_atom": -0.448, "structure_is_by_analogy": true}], "energy_above_that_mixture_meV_per_atom": 37}, "structure": {"cell": {"a": 3.581, "c": 18.561}, "sites": [["Ca", "1a", 0, 0, 0], ["Ca", "2g", 0, 0, 0.2047], ["Ca", "2g", 0, 0, 0.4133], ["Rh", "1d", 0.5, 0.5, 0.5], ["Ag", "2h", 0.5, 0.5, 0.1024], ["Ag", "2h", 0.5, 0.5, 0.3088]], "relaxed_in": "r²SCAN", "before_relaxation": {"source": "a calculated one from the Alexandria database", "space_group": "P4/mmm", "cell": {"a": 3.602, "c": 18.774}, "sites": [["Ca", "1a", 0, 0, 0], ["Ca", "2g", 0, 0, 0.204], ["Ca", "2g", 0, 0, 0.4124], ["Rh", "1d", 0.5, 0.5, 0.5], ["Ag", "2h", 0.5, 0.5, 0.1022], ["Ag", "2h", 0.5, 0.5, 0.3076]]}}, "notes_on_the_results": {"notes": ["The CaAg in the mixture lies 2 meV per atom below a measured form, which is in space group Cmcm (COD 1509163).", "No lower state came from starting with parallel or opposed spins."]}, "run_times": {"relaxation_and_ground_state": ["The learned potential PET-MAD, first guess at the structure, which DFT may not use (10 atoms): 12 s on 4 vCPUs (Intel Xeon).", "r²SCAN single point, 11 runs: from 10 s (10 atoms, 128 k-points, light settings) to 34 s (20 atoms, 64 k-points, spin-polarised, light settings) on 4 vCPUs (AMD EPYC), summing to 3.5 min.", "r²SCAN single point, 2 runs (20 atoms, 98 k-points, spin-polarised, light settings): 14 to 19 s each on 16 vCPUs (AMD EPYC).", "r²SCAN relaxation (10 atoms, 162 k-points, 4 steps): 11 s on 16 vCPUs (AMD EPYC).", "r²SCAN single point with band energies (10 atoms, 256 k-points, bands at 124 k-points): 14 s on 16 vCPUs (AMD EPYC).", "Together these used 30 vCPU-minutes."]}}